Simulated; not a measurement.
{"formula": "KPaOS2", "space_group": "P4/mmm", "property": "effective masses", "method": {"name": "r²SCAN without spin–orbit coupling or phonons, as the bare bands' conductivity masses, averaged over each edge's carriers at 300 K", "program": "The DFT code and BoltzTraP2 26.3.1"}, "notes": ["A carrier's mass is the harmonic mean over directions.", "The distance to the next band is the least at one k-point, among the states within 0.1 eV of the edge.", "In reality an actinide's 5f bands are much changed by spin–orbit coupling and by correlation, which are left out, so the figures for any edge that is made of them are only a rough guide.", "The remaining notes are on the crystal's structure and ground state.", "Few compounds of Pa have been made, so a missing competing phase is likelier than usual.", "The gap in r²SCAN is typically 20 to 30% too narrow, by our tests.", "With spin–orbit coupling a gap in r²SCAN is usually too narrow, so it needn't be nearer the real one than the gap without."], "caution": "Some of these results are doubtful; see the notes after them.", "structure": {"cell": {"a": 5.352, "c": 4.194}, "sites": [["K", "1a", 0, 0, 0], ["Pa", "1d", 0.5, 0.5, 0.5], ["O", "1c", 0.5, 0.5, 0], ["S", "2e", 0, 0.5, 0.5]], "relaxed_in": "r²SCAN", "starting_structure": "a calculated one from the Alexandria database"}, "values": {"electron_mass_mₑ": 4.4, "electron_masses_by_direction_mₑ": {"in the ab plane": 3.1, "along c": 24}, "electron_density_of_states_mass_mₑ": 14, "effective_density_of_conduction_states_at_300_K_per_cm3": 1.3e+21, "conduction_bottom_at": "A", "distance_to_the_next_conduction_band_eV": 0.0, "hole_mass_mₑ": 0.62, "hole_masses_by_direction_mₑ": {"in the ab plane": 0.43, "along c": 6.2}, "hole_density_of_states_mass_mₑ": 0.97, "effective_density_of_valence_states_at_300_K_per_cm3": 2.4e+19, "valence_top_at": "A", "distance_to_the_next_valence_band_eV": 0.9}, "ground_state": {"method": "r²SCAN", "program": "dft", "energy_above_hull_meV_per_atom": 0, "magnetic_order": "none"}, "notes_on_the_results": {"notes": ["HSE06 puts the conduction bottom at Γ, so the electrons' masses may differ from these."], "on_the_method": {"known_error": "We have no test on bands as narrow as its electrons', whose masses depend strongly on the functional, and whose real carriers often hop as small polarons."}}, "run_times": {"this_property": ["r²SCAN single point with band energies, 6 runs (5 atoms, 72 k-points): from 5 s (bands at 204 k-points) to 11 s (bands at 320 k-points) on 4 vCPUs (AMD EPYC), summing to 42 s.", "BoltzTraP2, band interpolation and Boltzmann transport (5 atoms, 8 bands, 581 irreducible k-points): 26 s on 4 vCPUs (AMD EPYC).", "Together these used 4.5 vCPU-minutes."]}}